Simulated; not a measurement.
{"conductor": "Ir (fcc)", "space_group": "Fm-3m (225)", "shape": "a free-standing wire along [111]", "atoms_in_the_bare_cut's_repeat": "Ir85", "nominal_diameter_nm_at_r²SCAN's_lattice": 1.52, "series": ["The wires of Ir (fcc) along [111]"], "about": "The ballistic conductance counts the channels that are open along the current, with the atoms at rest. It's the most that this perfect periodic structure could pass, with ideal contacts, and isn't a resistivity: a real line conducts far less once it's longer than a mean free path, and roughness can scatter its surface's states most.", "method": "Plane-wave PAW DFT in VASP, in r²SCAN, PBEsol and RPBE, at 450 eV, with the datasets Ir, about 11 Å of vacuum and no dipole correction. The structure is r²SCAN's, and in PBEsol and RPBE it's scaled evenly to that method's own bulk volume, without being relaxed again. The self-consistent run, which gives the work function, has a Gaussian smearing of 0.06 eV, and k-points that span 60 Å or more. In its fixed potential we took the bands and their slopes at 30 k-points in r²SCAN, on a mesh that is 3 times as fine near the Fermi level. Our own script then continued each level linearly across its cell of that mesh, found the chemical potential at 300 K, and averaged the number of open channels over the electrons' energies. The bulk's values are calculated likewise, along the same direction. The nominal diameter and cross-section are those of a cylinder that holds the conductor's atoms at the bulk's mean volume for an atom. The excess energy is at 0 K, over as much of the bulk crystal as its atoms make. 1 fΩ m² is 10⁻¹⁵ Ω m², and one quantum is 77.5 µS.", "structure_found_by": "Of the round cuts of about this diameter through the crystal, we took the one that breaks the fewest bonds for its girth, by a count of bonds and not by DFT. It keeps r²SCAN's bulk lattice along its axis, in the shortest repeat. PBEsol relaxed all its atoms, both as cut and from a shaken start with no symmetry. The shaken one ended no lower, to within 20 meV, so r²SCAN then relaxed the other. Longer repeats and other packings weren't searched, so it needn't be the lowest form, and a real wire might reconstruct or break up. r²SCAN's relaxation has 0.1 eV of smearing, and k-points that span 40 Å or more. With those it also tried a start with parallel moments and one with mixed signs. No moment of 0.1 μB stayed that lowers the cell by 3 meV, so the final runs start with no spin.", "tests": "Our sums gave free electrons' exact conductance within 1% in one, two and three dimensions, but they can miscount at a node or a small gap, usually upwards, unless the mesh there is very fine. Several metals' bulk conductances are within about 1% of those that a second code, our DFT code, gave by another method, and CoSi's and CuAl2's within 3%. A finer mesh moved most tested bulks' by at most about 1%. In six wires, of Cu, Ru, Mo, NiAl, CoSi and NbAs, a cutoff of 600 eV, 5 Å more vacuum or denser k-points in the self-consistent run moved r²SCAN's conductance by at most 1.3%, its excess energy by 0.2% and its work function by 0.09 eV (2%). Two other settings matter more. ", "lab_check": "The conductance hasn't been checked against measurements. The work functions missed our check, on 24 clean faces of ten elements, in films of 1.5 nm or more, against Derry, Kern and Worth's recommended values (as arXiv:1902.07811 quotes them). On average r²SCAN's were 0.28 eV (5.9%) off, PBEsol's 0.20 eV (4.2%) and RPBE's 0.41 eV (8.7%), mostly too low, where our mark was 5%. Their changes between faces were 38 to 43% off, against a mark of 35%, though about 89% had the right sign.", "results": {"r²SCAN": {"ballistic_conductance_along": {"[111]": {"in_quanta_of_2e2_over_h": 11.1, "per_area_of_the_cross_section_per_fOhm_m2": 0.472, "the_bulk's_per_fOhm_m2": 1.89, "over_the_bulk's": 0.25, "quanta_with_the_chemical_potential_shifted_by_eV": {"-0.2": 13.7, "-0.1": 12.8, "+0.1": 12.8, "+0.2": 14.6}, "conductivity_over_the_bulk's_if_all_states_had_one_lifetime": 0.0507}}, "density_of_states_at_the_chemical_potential_per_eV_and_atom_of_the_conductor": 1.1, "the_bulk's_density_of_states": 0.876, "work_function_eV": 4.9, "excess_energy_eV_per_atom": 0.751, "excess_energy_per_nominal_surface_J_m2": 3.2}, "PBEsol": {"lengths_scaled_by": 0.9951, "ballistic_conductance_along": {"[111]": {"in_quanta_of_2e2_over_h": 11.0, "per_area_of_the_cross_section_per_fOhm_m2": 0.474, "the_bulk's_per_fOhm_m2": 1.93, "over_the_bulk's": 0.246, "quanta_with_the_chemical_potential_shifted_by_eV": {"-0.2": 13.6, "-0.1": 12.7, "+0.1": 13.0, "+0.2": 14.4}, "conductivity_over_the_bulk's_if_all_states_had_one_lifetime": 0.0481}}, "density_of_states_at_the_chemical_potential_per_eV_and_atom_of_the_conductor": 1.14, "the_bulk's_density_of_states": 0.895, "work_function_eV": 5.0, "excess_energy_eV_per_atom": 0.797, "excess_energy_per_nominal_surface_J_m2": 3.44}, "RPBE": {"lengths_scaled_by": 1.0091, "ballistic_conductance_along": {"[111]": {"in_quanta_of_2e2_over_h": 11.0, "per_area_of_the_cross_section_per_fOhm_m2": 0.461, "the_bulk's_per_fOhm_m2": 1.88, "over_the_bulk's": 0.246, "quanta_with_the_chemical_potential_shifted_by_eV": {"-0.2": 14.7, "-0.1": 13.1, "+0.1": 13.5, "+0.2": 14.7}, "conductivity_over_the_bulk's_if_all_states_had_one_lifetime": 0.0489}}, "density_of_states_at_the_chemical_potential_per_eV_and_atom_of_the_conductor": 1.21, "the_bulk's_density_of_states": 0.967, "work_function_eV": 4.77, "excess_energy_eV_per_atom": 0.639, "excess_energy_per_nominal_surface_J_m2": 2.68}}, "agreement_on_the_conductance_per_area": {"[111]": {"range_across_methods_as_percent_of_their_mean": 3, "it_is": "below the bulk's in every method"}}, "inside_the_wire": {"about": "In r²SCAN. The shares of the conductance along [111] weigh each state by its projections on the atoms' spheres, which favour d orbitals.", "a_bond_joins_atoms_of_the_ideal_cut_within_A": 3.27, "percent_of_the_bulk's_bonds_lost": 18, "mean_change_in_a_bond's_length_percent": -1.2, "widest_distance_across_between_nuclei_A": 14.0, "percent_of_atoms_that_lost_a_bond": 56, "percent_of_the_conductance_on_those": 66}, "structure_in_r²SCAN": {"repeat_A": [[6.6725, 0.0, 0.0]], "currents'_directions": {"[111]": [1.0, 0.0, 0.0]}, "atoms_A": [["Ir", 0.0, 6.35, 10.999], ["Ir", 4.452, 7.15, 9.614], ["Ir", 2.221, 7.949, 10.999], ["Ir", 2.221, 5.55, 9.614], ["Ir", 4.452, 7.15, 12.383], ["Ir", 4.452, 4.751, 10.999], ["Ir", 2.221, 5.55, 12.383], ["Ir", 0.0, 8.723, 9.628], ["Ir", 0.0, 6.35, 8.258], ["Ir", 0.0, 8.723, 12.369], ["Ir", 0.0, 3.977, 9.628], ["Ir", 0.0, 6.35, 13.739], ["Ir", 0.0, 3.977, 12.369], ["Ir", 2.198, 7.897, 8.32], ["Ir", 4.474, 9.443, 10.999], ["Ir", 4.474, 4.803, 8.32], ["Ir", 2.198, 7.897, 13.677], ["Ir", 2.198, 3.257, 10.999], ["Ir", 4.474, 4.803, 13.677], ["Ir", 2.232, 3.23, 13.673], ["Ir", 4.44, 9.47, 8.324], ["Ir", 4.44, 7.106, 6.959], ["Ir", 2.232, 10.226, 9.633], ["Ir", 2.232, 5.594, 6.959], ["Ir", 2.232, 10.226, 12.364], ["Ir", 2.232, 3.23, 8.324], ["Ir", 4.44, 9.47, 13.673], ["Ir", 4.44, 2.474, 9.633], ["Ir", 4.44, 7.106, 15.038], ["Ir", 4.44, 2.474, 12.364], ["Ir", 2.232, 5.594, 15.038], ["Ir", 0.006, 8.687, 6.951], ["Ir", -0.006, 11.024, 10.999], ["Ir", -0.006, 4.013, 6.951], ["Ir", 0.006, 8.687, 15.046], ["Ir", 0.006, 1.676, 10.999], ["Ir", -0.006, 4.013, 15.046], ["Ir", 0.0, 11.138, 8.234], ["Ir", 0.0, 6.35, 5.47], ["Ir", 0.0, 11.138, 13.763], ["Ir", 0.0, 1.562, 8.234], ["Ir", 0.0, 6.35, 16.527], ["Ir", 0.0, 1.562, 13.763], ["Ir", 2.2, 10.288, 6.87], ["Ir", 2.2, 7.956, 5.524], ["Ir", 4.473, 4.744, 5.524], ["Ir", 2.2, 7.956, 16.473], ["Ir", 4.473, 4.744, 16.473], ["Ir", 4.473, 11.894, 9.653], ["Ir", 4.473, 11.894, 12.345], ["Ir", 2.2, 10.288, 15.127], ["Ir", 2.2, 0.806, 9.653], ["Ir", 2.2, 0.806, 12.345], ["Ir", 4.473, 2.412, 15.127], ["Ir", 4.473, 2.412, 6.87], ["Ir", 4.36, 9.457, 5.617], ["Ir", 2.313, 3.243, 5.617], ["Ir", 4.36, 9.457, 16.38], ["Ir", 4.36, 0.136, 10.999], ["Ir", 2.313, 3.243, 16.38], ["Ir", 2.313, 12.564, 10.999], ["Ir", 4.411, 11.693, 6.982], ["Ir", 4.411, 7.157, 4.364], ["Ir", 2.261, 5.543, 4.364], ["Ir", 4.411, 7.157, 17.633], ["Ir", 2.261, 5.543, 17.633], ["Ir", 2.261, 1.008, 15.015], ["Ir", 2.261, 12.499, 8.38], ["Ir", 2.261, 12.499, 13.617], ["Ir", 2.261, 1.008, 6.982], ["Ir", 4.411, 11.693, 15.015], ["Ir", 4.411, 0.201, 8.38], ["Ir", 4.411, 0.201, 13.617], ["Ir", -0.121, 8.675, 4.385], ["Ir", 0.121, 4.025, 17.612], ["Ir", -0.121, 10.915, 5.678], ["Ir", 0.121, 13.24, 9.706], ["Ir", 0.121, 4.025, 4.385], ["Ir", 0.121, 1.785, 5.678], ["Ir", -0.121, 10.915, 16.319], ["Ir", -0.121, 8.675, 17.612], ["Ir", -0.121, -0.54, 12.291], ["Ir", 0.121, 1.785, 16.319], ["Ir", 0.121, 13.24, 12.291], ["Ir", -0.121, -0.54, 9.706]]}, "run_times": ["r²SCAN relaxation of a bulk crystal, in VASP, 2 runs (1 atoms): 13 to 29 s each on 16 vCPUs (AMD EPYC).", "r²SCAN bands of a bulk crystal, in VASP (1 atoms): 200 s on 16 vCPUs (AMD EPYC).", "PBEsol relaxation of a bulk crystal, in VASP, 2 runs (1 atoms): 6 to 26 s each on 16 vCPUs (AMD EPYC).", "PBEsol bands of a bulk crystal, in VASP (1 atoms): 95 s on 16 vCPUs (AMD EPYC).", "RPBE relaxation of a bulk crystal, in VASP, 2 runs (1 atoms): 7 to 15 s each on 16 vCPUs (AMD EPYC).", "RPBE bands of a bulk crystal, in VASP (1 atoms): 379 s on 16 vCPUs (AMD EPYC).", "PBEsol relaxation of a wire, in VASP, 2 runs (85 atoms): 7,024 to 14,136 s each on 32 vCPUs (AMD EPYC, Intel Xeon).", "r²SCAN relaxation of a wire, in VASP (85 atoms): 3,901 s on 32 vCPUs (AMD EPYC).", "r²SCAN single point of a wire, in VASP, 2 runs (85 atoms): 11,099 to 27,433 s each on 32 vCPUs (AMD EPYC).", "r²SCAN bands of a wire, in VASP (85 atoms): 31,100 s on 32 vCPUs (Intel Xeon).", "r²SCAN single point of a bulk crystal, in VASP (1 atoms): 25 s on 16 vCPUs (AMD EPYC).", "PBEsol bands of a wire, in VASP (85 atoms): 18,921 s on 32 vCPUs (AMD EPYC).", "PBEsol single point of a bulk crystal, in VASP (1 atoms): 21 s on 16 vCPUs (Intel Xeon).", "RPBE bands of a wire, in VASP (85 atoms): 26,813 s on 32 vCPUs (Intel Xeon).", "RPBE single point of a bulk crystal, in VASP (1 atoms): 10 s on 16 vCPUs (AMD EPYC)."]}